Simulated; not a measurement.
{"material": "amorphous Si₉₃Al₇ oxynitride with 48% N", "nominal_atomic_percent": {"Al": 2.71, "N": 29.43, "O": 31.88, "Si": 35.98}, "how_its_cells_were_made": "The learned potential PET-MAD-S 1.6 cooled 6 melts of about 97 atoms (starting temperature 3900 to 4300 K) at 86 to 94 K/ps, with its pressure corrected to DFT's, to 45% of their starting temperature, and then to 300 K in a few ps. VASP, in r²SCAN+rVV10 without spin, then relaxed each glass's atoms and volume at 0 K. Springs kept the hot anions from pairing. So fast a quench leaves more disorder than a real glass has, and the composition may really crystallise or unmix.", "cell": "Number 4 of 6. One cell's values scatter about the glass's.", "atoms_in_the_cell": {"Al": 3, "N": 29, "O": 31, "Si": 35}, "structure": {"method": "A learned potential's quench, last relaxed in r²SCAN+rVV10 by our DFT code.", "cubic_cell_side_angstrom": 10.765, "positions_angstrom": {"Al": [[4.39, 7.44, 1.25], [0.33, 10.06, 8.2], [4.22, 1.27, 2.48]], "N": [[5.07, 4.11, 10.69], [7.36, 6.83, 3.71], [3.04, 8.5, 0.63], [0.7, 9.81, 1.9], [1.05, 9.82, 9.82], [7.64, 1.54, 3.55], [1.71, 6.33, 3.62], [2.7, 0.52, 1.83], [6.32, 4.34, 2.63], [4.72, 6.04, 4.14], [7.14, 4.59, 5.39], [10.37, 1.55, 2.81], [8.16, 8.48, 1.57], [3.64, 5.76, 9.24], [5.8, 4.04, 8.09], [5.8, 1.88, 1.64], [1.58, 0.54, 4.29], [5.97, 6.64, 0.76], [5.12, 8.68, 5.31], [0.94, 2.9, 8.33], [1.04, 0.35, 6.97], [3.78, 5.58, 1.57], [9.63, 10.69, 5.15], [5.23, 1.53, 9.57], [5.13, 6.08, 6.82], [1.16, 5.73, 7.52], [9.95, 6.81, 2.71], [9.76, 5.33, 4.62], [2.99, 8.76, 3.35]], "O": [[8.53, 3.22, 1.78], [7.45, 9.3, 6.65], [0.92, 8.84, 5.19], [2.83, 4.0, 3.73], [3.3, 1.49, 7.83], [5.41, 8.33, 2.55], [4.13, 1.9, 4.05], [0.02, 2.5, 0.36], [2.93, 7.33, 5.73], [7.32, 9.6, 3.75], [9.4, 10.27, 10.73], [8.52, 6.2, 0.24], [0.2, 4.24, 2.33], [9.34, 2.72, 5.15], [7.24, 2.58, 10.25], [10.48, 7.9, 0.27], [6.19, 0.43, 5.5], [6.84, 10.6, 0.33], [4.55, 3.65, 5.76], [9.17, 7.98, 5.24], [5.13, 10.62, 3.27], [2.19, 3.85, 10.68], [3.69, 10.2, 9.56], [9.48, 4.37, 7.14], [7.52, 8.44, 9.86], [5.17, 10.27, 7.62], [9.83, 9.21, 7.47], [10.59, 4.65, 9.6], [6.57, 6.32, 9.02], [2.12, 2.74, 5.92], [2.52, 8.03, 8.57]], "Si": [[9.02, 6.81, 4.18], [9.31, 1.37, 4.21], [8.93, 4.22, 5.61], [0.68, 10.53, 5.37], [6.62, 0.29, 3.97], [3.49, 4.77, 10.68], [1.09, 0.59, 2.73], [4.56, 9.15, 3.77], [2.33, 6.45, 8.31], [0.04, 9.51, 0.37], [4.33, 0.52, 8.59], [5.22, 5.66, 8.46], [6.41, 5.42, 3.96], [5.87, 3.12, 9.48], [0.16, 5.53, 3.31], [0.76, 3.37, 9.98], [5.98, 9.82, 6.33], [2.59, 9.1, 9.84], [5.55, 5.06, 1.27], [3.35, 2.98, 4.9], [1.98, 7.86, 4.48], [7.99, 9.51, 0.21], [8.99, 9.35, 6.1], [4.52, 7.04, 5.58], [7.19, 6.91, 10.37], [10.13, 2.9, 1.81], [1.81, 1.85, 7.26], [5.75, 4.43, 6.43], [0.13, 4.49, 7.97], [9.35, 7.24, 1.22], [6.31, 1.33, 0.12], [7.09, 2.74, 2.41], [3.23, 5.49, 3.29], [2.42, 9.56, 1.85], [7.08, 8.26, 2.84]]}}, "density": {"method": "The volume that VASP's r²SCAN+rVV10 gave after the learned potential's quench.", "known_error": "It was 4% from the measured density (root mean square) in 45 oxide glasses and dense films.", "g_per_cm3": 2.62}, "thermal_conductivity": {"method": "Calculated by the harmonic theory of Allen and Feldman, in r²SCAN+rVV10 without spin, by our plane-wave PAW DFT code. That relaxed the cell's atoms again at its volume, to 0.003 eV/Å, and found its force constants by perturbation theory, at 500 eV and Γ. They were interpolated to 4×4×4 wavevectors, with the long-ranged forces of the Born charges. A mode's diffusivity sums its couplings to the others by the heat flux, and we gave that sum's delta function a Gaussian's standard deviation of 1.7 meV, which is four spacings of the lower half of the modes. The modes have Bose–Einstein statistics, and the structure is frozen at every temperature. Anharmonicity, the long free paths of sound waves, any electrons' heat and a film's interfaces are left out.", "known_error": "It usually reads low, and it failed its check on films. For about 55 bulk oxide glasses at room temperature, it gave a median 0.8 of the measured value, and 0.65 to 1.1 for eight in ten. About a quarter of those were measured as diffusivities, which we multiplied by our own heat capacities. For 19 oxide and nitride films the median was 0.8 too, but that range was 0.5 to 1.6, and it predicted the changes between one laboratory's films no better than assuming none. In–Zn and In–Ga–Zn oxides read 0.45 to 0.75, and no oxide of Hf or Zr could be checked. Other temperatures are nearly unchecked, and the cold values can be much lower still, as Si₃N₄'s was at 100 K.", "at_300_k_w_per_m_k": 1.13, "along_x_y_and_z_at_300_k_w_per_m_k": [1.16, 1.16, 1.07], "by_temperature_w_per_m_k": {"100 K": 0.458, "150 K": 0.703, "200 K": 0.888, "250 K": 1.03, "300 K": 1.13, "400 K": 1.27, "500 K": 1.36, "600 K": 1.42}}, "dielectric_response": {"method": "Perturbation theory in r²SCAN+rVV10 by our DFT code, on a shifted 2×2×2 mesh, with the ions' part from the harmonic modes at Γ. One soft mode can dominate that part in a cell.", "known_error": "These weren't themselves checked against measurements. In 356 oxide cells both constants were a median 2% above those of a method in VASP, whose static constant erred by about 25% against measured oxides. That one was 1.6 to 1.8 times too high for five of nine films with much La or Zr, and only 0.4 to 0.6 of the four highest measured constants, those of Nb₂O₅, SrTa₂O₆, LaLuO₃ and a bismuth borate.", "electronic_dielectric_constant": 2.99, "static_dielectric_constant": 5.79, "mean_born_charges_e": {"Al": 2.59, "N": -2.18, "O": -1.82, "Si": 3.19}}, "run_times": ["r²SCAN+rVV10 relaxation, perturbation theory with a field and Allen–Feldman sums in our DFT code (98 atoms): 408 s on 16 vCPUs (AMD EPYC)."]}